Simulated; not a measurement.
{"formula": "Ca2GaSbO6", "space_group": "P2_1/c", "property": "phonon spectrum", "method": {"name": "harmonic phonons by finite displacements in r²SCAN", "program": "The DFT code for the forces and phonopy 4.13 for the interpolation, with our own scripts for the force constants and sums", "known_error": "In our tests of r²SCAN on insulators without moments, the highest optical frequency at Γ, without any longitudinal shift, was typically 1.3% from the measured one (91 crystals) and the entropy at 298 K 1.2% (62), with nine in ten within about 6 and 4%, but one soft polar mode was 30% too low."}, "notes": ["The force constants are from frozen waves at 8 distinct wavevectors, on a superlattice that is at least 10 Å across.", "The LO–TO splitting is from Born charges and ε∞ found by perturbation theory with r²SCAN.", "The sums over the modes are given whether or not the crystal survives to each temperature, and leave out anharmonicity and thermal expansion.", "An instability between the calculated wavevectors could be missed, as could a weak one to a uniform strain.", "The Debye temperature is that of a Debye spectrum with the same mean frequency, and can lie far from the usual one, which rests on the sound waves.", "The dispersion's lines are in the reciprocal axes of the conventional cell, and run from Γ up to the wave that doubles the primitive cell. A point with * is interpolated, which is least sure for the lowest branches, and can make a real mode imaginary. At ζ = 0 the longitudinal modes have their shift for that direction.", "Wavevectors q are in the reciprocal axes of the conventional cell.", "The values leave out spin–orbit coupling.", "The remaining notes are on the crystal's structure and ground state.", "The gap in r²SCAN is typically 20 to 30% too narrow, by our tests."], "values": {"has_imaginary_modes": false, "highest_frequency_cm-1": 757, "optical_frequencies_at_gamma_cm-1": [119, 135, 154, 157, 167, 177, 178, 180, 188, 190, 200, 200, 213, 217, 222, 227, 230, 242, 245, 249, 250, 264, 267, 279, 280, 288, 299, 317, 321, 327, 337, 343, 354, 369, 371, 384, 389, 395, 434, 441, 442, 448, 455, 472, 502, 510, 515, 517, 624, 628, 635, 642, 646, 652, 704, 730, 748], "frequencies_at_zone_boundary_cm-1": {"q = (0, 0, 1/2)": [86, 86, 93, 93, 146, 146, 151, 151, 171, 171, 190, 190, 197, 197, 202, 202, 224, 224, 228, 228, 244, 244, 252, 252, 272, 272, 284, 284, 295, 295, 318, 318, 340, 340, 350, 350, 371, 371, 392, 392, 431, 431, 449, 449, 465, 465, 500, 500, 514, 514, 572, 572, 626, 626, 646, 646, 724, 724, 747, 747], "q = (1/2, 0, 0)": [101, 112, 113, 119, 127, 134, 138, 155, 159, 160, 160, 172, 208, 210, 213, 213, 226, 230, 232, 237, 243, 250, 252, 256, 262, 264, 267, 269, 279, 297, 318, 327, 333, 347, 360, 364, 371, 382, 386, 388, 405, 410, 433, 433, 501, 505, 505, 508, 574, 576, 578, 585, 586, 590, 596, 598, 732, 733, 755, 757], "q = (1/2, 1/2, 1/2)": [103, 103, 119, 119, 151, 151, 152, 152, 160, 160, 174, 174, 177, 177, 192, 192, 204, 204, 225, 225, 249, 249, 252, 252, 267, 267, 279, 279, 320, 320, 330, 330, 342, 342, 375, 375, 385, 385, 404, 404, 415, 415, 437, 437, 476, 476, 505, 505, 521, 521, 625, 625, 635, 635, 644, 644, 701, 701, 732, 732], "q = (0, 1/2, 0)": [103, 103, 125, 125, 140, 140, 146, 146, 166, 166, 171, 171, 191, 191, 199, 199, 212, 212, 239, 239, 251, 251, 253, 253, 271, 271, 292, 292, 300, 300, 328, 328, 341, 341, 351, 351, 376, 376, 407, 407, 423, 423, 435, 435, 463, 463, 504, 504, 553, 553, 586, 586, 600, 600, 641, 641, 724, 724, 748, 748], "q = (1/2, 0, 1/2)": [103, 103, 116, 116, 139, 139, 151, 151, 157, 157, 171, 171, 197, 197, 215, 215, 224, 224, 230, 230, 244, 244, 257, 257, 261, 261, 270, 270, 307, 307, 314, 314, 344, 344, 354, 354, 382, 382, 397, 397, 405, 405, 432, 432, 490, 490, 515, 515, 557, 557, 576, 576, 583, 583, 641, 641, 726, 726, 749, 749], "q = (0, 1/2, 1/2)": [103, 103, 117, 117, 118, 118, 143, 143, 160, 160, 169, 169, 216, 216, 216, 216, 232, 232, 235, 235, 243, 243, 257, 257, 272, 272, 287, 287, 288, 288, 324, 324, 330, 330, 360, 360, 390, 390, 398, 398, 415, 415, 430, 430, 485, 485, 489, 489, 587, 587, 589, 589, 592, 592, 596, 596, 731, 731, 756, 756], "q = (1/2, 1/2, 0)": [127, 127, 129, 129, 141, 141, 142, 142, 152, 152, 162, 162, 182, 182, 184, 184, 226, 226, 231, 231, 241, 241, 245, 245, 279, 279, 293, 293, 316, 316, 338, 338, 346, 346, 361, 361, 373, 373, 395, 395, 418, 418, 429, 429, 491, 491, 500, 500, 568, 568, 574, 574, 629, 629, 633, 633, 718, 718, 738, 738]}, "dispersion_cm-1": {"(ζ, 0, 0)": {"ζ = 0": [0, 0, 0, 119, 138, 154, 157, 167, 177, 178, 180, 188, 192, 200, 200, 217, 220, 222, 227, 230, 242, 249, 250, 264, 267, 279, 279, 288, 297, 302, 318, 321, 327, 337, 343, 354, 369, 371, 389, 390, 434, 441, 442, 448, 455, 472, 502, 510, 515, 517, 523, 624, 628, 635, 642, 647, 704, 730, 741, 748], "ζ = 1/4*": [72, 76, 115, 124, 135, 142, 149, 156, 165, 170, 177, 179, 190, 199, 205, 207, 213, 219, 226, 231, 238, 248, 264, 267, 275, 277, 280, 285, 287, 304, 313, 319, 329, 338, 347, 360, 370, 378, 391, 392, 412, 416, 441, 445, 474, 486, 504, 521, 533, 536, 542, 609, 612, 616, 620, 631, 722, 736, 743, 753], "ζ = 1/2": [101, 112, 113, 119, 127, 134, 138, 155, 159, 160, 160, 172, 208, 210, 213, 213, 226, 230, 232, 237, 243, 250, 252, 256, 262, 264, 267, 269, 279, 297, 318, 327, 333, 347, 360, 364, 371, 382, 386, 388, 405, 410, 433, 433, 501, 505, 505, 508, 574, 576, 578, 585, 586, 590, 596, 598, 732, 733, 755, 757]}, "(0, ζ, 0)": {"ζ = 0": [0, 0, 0, 120, 135, 157, 157, 167, 178, 178, 181, 188, 190, 200, 200, 213, 217, 226, 230, 230, 243, 245, 249, 250, 264, 279, 280, 287, 295, 299, 317, 321, 331, 343, 354, 369, 371, 384, 389, 395, 432, 434, 441, 448, 455, 463, 472, 510, 515, 517, 522, 624, 635, 641, 646, 652, 704, 730, 738, 748], "ζ = 1/4*": [57, 69, 104, 127, 140, 143, 148, 161, 167, 178, 178, 181, 185, 192, 200, 202, 213, 221, 230, 238, 239, 244, 253, 258, 270, 279, 288, 294, 294, 300, 323, 326, 338, 339, 354, 356, 370, 383, 392, 410, 421, 427, 444, 447, 450, 466, 486, 516, 522, 537, 544, 596, 626, 638, 639, 644, 715, 732, 737, 751], "ζ = 1/2": [103, 103, 125, 125, 140, 140, 146, 146, 166, 166, 171, 171, 191, 191, 199, 199, 212, 212, 239, 239, 251, 251, 253, 253, 271, 271, 292, 292, 300, 300, 328, 328, 341, 341, 351, 351, 376, 376, 407, 407, 423, 423, 435, 435, 463, 463, 504, 504, 553, 553, 586, 586, 600, 600, 641, 641, 724, 724, 748, 748]}, "(0, 0, ζ)": {"ζ = 0": [0, 0, 0, 119, 140, 154, 157, 167, 177, 178, 180, 188, 200, 200, 210, 215, 217, 222, 227, 230, 242, 247, 249, 264, 267, 279, 279, 288, 298, 304, 317, 321, 327, 337, 343, 354, 371, 374, 389, 395, 434, 441, 442, 448, 455, 472, 500, 502, 510, 515, 517, 624, 628, 635, 642, 652, 704, 730, 744, 748], "ζ = 1/4*": [46, 50, 77, 112, 126, 151, 158, 161, 175, 185, 191, 194, 197, 200, 203, 208, 210, 219, 226, 231, 240, 244, 255, 260, 270, 278, 281, 290, 293, 301, 308, 325, 333, 339, 345, 354, 371, 372, 389, 395, 430, 437, 444, 451, 458, 470, 499, 501, 513, 516, 529, 616, 624, 628, 642, 650, 710, 737, 738, 750], "ζ = 1/2": [86, 86, 93, 93, 146, 146, 151, 151, 171, 171, 190, 190, 197, 197, 202, 202, 224, 224, 228, 228, 244, 244, 252, 252, 272, 272, 284, 284, 295, 295, 318, 318, 340, 340, 350, 350, 371, 371, 392, 392, 431, 431, 449, 449, 465, 465, 500, 500, 514, 514, 572, 572, 626, 626, 646, 646, 724, 724, 747, 747]}}, "density_of_states": {"bin_width_cm-1": 40, "percent_of_modes": [0, 1, 4, 9, 10, 10, 10, 7, 8, 7, 7, 3, 5, 3, 3, 6, 1, 1, 6]}, "mean_frequency_cm-1": 350, "mean_frequency_by_element_cm-1": {"Ca": 221, "Ga": 225, "Sb": 250, "O": 431}, "debye_temperature_of_the_mean_frequency_K": 672, "widest_gap_cm-1": 49, "branch_groups": [{"branches": 56, "range_cm-1": [0, 652], "kinetic_energy_percent": {"O": 57, "Ca": 21, "Ga": 11, "Sb": 11}}, {"branches": 4, "range_cm-1": [701, 757], "kinetic_energy_percent": {"O": 95}}], "zero_point_energy_meV_per_atom": 65.2, "vibrational_free_energy_meV_per_atom": {"50 K": 65, "100 K": 64, "200 K": 56, "298 K": 41, "600 K": -43, "1000 K": -210}, "vibrational_entropy_J_per_K_mol_atoms": {"50 K": 0.7, "100 K": 3.8, "200 K": 11.6, "298 K": 18.6, "600 K": 33.7, "1000 K": 45.9}, "isochoric_heat_capacity_J_per_K_mol_atoms": {"50 K": 2.0, "100 K": 7.5, "200 K": 15.4, "298 K": 19.3, "600 K": 23.2, "1000 K": 24.3}, "isochoric_specific_heat_at_298_K_J_per_g_K": 0.526, "mean_on_site_force_constant_N_per_m": {"Ca": 134, "Ga": 242, "Sb": 607, "O": 204}, "rms_displacement_along_one_axis_at_298_K_Å": {"Ca": 0.079, "Ga": 0.06, "Sb": 0.051, "O": 0.078}, "rms_displacement_along_one_axis_at_0_K_Å": {"Ca": 0.047, "Ga": 0.035, "Sb": 0.028, "O": 0.055}, "rms_displacement_by_axis_at_298_K_Å": {"Ca": {"a": 0.078, "b": 0.078, "c": 0.08}, "Ga": {"a": 0.061, "b": 0.06, "c": 0.059}, "Sb": {"a": 0.052, "b": 0.051, "c": 0.051}, "O": {"a": 0.076, "b": 0.078, "c": 0.077}}}, "structure": {"cell": {"a": 5.403, "b": 5.51, "c": 9.382, "beta": 124.98}, "sites": [["Ca", "4e", 0.2378, 0.0476, 0.7492], ["Ga", "2a", 0, 0, 0], ["Sb", "2d", 0.5, 0, 0.5], ["O", "4e", 0.1601, 0.2058, 0.4551], ["O", "4e", 0.2505, 0.7072, 0.454], ["O", "4e", 0.3372, 0.0256, 0.25]], "relaxed_in": "r²SCAN", "starting_structure": "a calculated one from the Alexandria database"}, "ground_state": {"method": "r²SCAN", "program": "dft", "energy_above_hull_meV_per_atom": 0, "magnetic_order": "none"}, "notes_on_the_results": {"notes": ["The optical frequencies at Γ are without the shift of the longitudinal modes, which takes none above the highest.", "The zone's boundary is listed only where a wave doubles the cell. The softest mode there has 37% of its kinetic energy on Sb, 25% on O, 21% on Ca and 18% on Ga, and moves the atoms mostly along a."]}, "run_times": {"this_property": ["r²SCAN single point, 37 runs (20 atoms, 64 k-points): 13 to 31 s each on 4 vCPUs (AMD EPYC), summing to 15 min.", "r²SCAN single point, 108 runs (40 atoms, 32 k-points): 8 to 24 s each on 16 vCPUs, summing to 32 min.", "r²SCAN DFPT permittivity and Born charges with their ground state (20 atoms, 36 k-points, further k-points of its own for the field's response): 20 s on 16 vCPUs (AMD EPYC).", "phonopy, phonon spectrum and thermal properties from given force constants (20 atoms): 14 s on 4 vCPUs (Intel Xeon).", "phonopy, phonon density of states from given force constants (20 atoms): 5 s on 4 vCPUs (Intel Xeon).", "phonopy, phonon dispersion from given force constants (20 atoms): 2 s on 4 vCPUs (Intel Xeon).", "Together these used 9.7 vCPU-hours."]}}